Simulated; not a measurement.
{"property": "XPS core-level shifts at a defect", "host": "Hf₀.₅Zr₀.₅O₂ in hafnia's polar orthorhombic form, with Hf and Zr in alternate (001) planes", "formula": "HfZrO4", "space_group": "Pc", "defect": "F on a site of O next to Si on a site of Hf", "symbol": "F_O–Si_Hf(+1)", "charge": 1, "series": ["Core-level shifts of Si in Hf₀.₅Zr₀.₅O₂ in hafnia's polar orthorhombic form, with Hf and Zr in alternate (001) planes", "Core-level shifts of F in Hf₀.₅Zr₀.₅O₂ in hafnia's polar orthorhombic form, with Hf and Zr in alternate (001) planes", "Core-level shifts of the host's atoms around a guest on a site of O next to Si on a site of Hf in Hf₀.₅Zr₀.₅O₂ in hafnia's polar orthorhombic form, with Hf and Zr in alternate (001) planes"], "method": "Every value is calculated by DFT, and not measured, in the plane-wave PAW program VASP 6.6.1. The cell has 144 sites, on a lattice from r²SCAN in our DFT code, with one mean-value k-point, a cutoff of 410 eV and the PAW files F, Hf_sv_GW, O, Si_GW and Zr_sv. The start is the lowest state of this charge in an earlier search of many sites, shapes and spins, in r²SCAN and HSE06. Its relaxation is in the meta-GGA r²SCAN, as a closed shell. That state's bonds, charges and core levels are used to choose at most three atoms, within 5.5 Å of the defect. On that structure, r²SCAN, the screened hybrid HSE06 and the GGA PBEsol give each one's binding energy as the difference of two total energies (ΔSCF), without and with a whole core hole. Its electron leaves the cell, the valence electrons relax, and the atoms and the other core electrons are held. The hole has no spin, and there is no spin–orbit coupling. Such an energy holds a constant of the PAW file, so only its shift is given, from a reference in the same supercell. Our own code aligns each cell with the perfect one by its far atoms' core levels, and takes out the potential of a charged defect's images, as Kumagai and Oba's point charges (Phys. Rev. B 89, 195205) in the crystal's calculated static permittivity. Bader charges are from critic2, with the smooth valence density summed in the whole density's basins, so they can differ from all-electron ones. The warm-ups start from neutral atoms' density, which in a charged cell draws a harmless warning from VASP's mixer (BRMIX).", "definitions": "A positive shift is to a higher binding energy. It's that between two peaks of one sample, with one Fermi level, in the limit of few defects. A defect that moves the Fermi level also moves all the peaks together, which isn't counted. A charged defect's own potential is counted, with no screening by free carriers or by a nearby defect of the other sign. The initial-state part is from the Kohn–Sham core level in the ground state, and the screening part is the rest, which is negative where the electrons screen the hole better than at the reference. The final state is the one that an SCF with a closed shell reached, and there are no satellites, widths or intensities. Few atoms lie beside a dilute defect, so a shift doesn't show that its peak could be seen. A small v is a vacancy.", "lab_check": "This method missed its lab check, whose mark was a mean miss of 25%. On 36 shifts of a host's atom with one or two known bonds changed, r²SCAN's mean miss was 0.63 eV, or 56% of the measured shifts' mean size (59% in HSE06 and 52% in PBEsol). Of the 34 that were measured at 0.3 eV or more, it gave 33 the right sign and 1 almost no shift, but it gave the smaller shift of Si–H in silicon the wrong sign. All are lines of O, C, Si, Ge or As, so no metal's line was checked, and none was measured at a lone defect in a bulk crystal. They are of the same bond at a surface, at an interface or in a film, where its strain, screening and charge differ. Our shift was too large in 13 of the 14 where our defect was charged (mostly O–H), and too small in 15 of the 22 where it was neutral. On 6 shifts between two forms of a guest, mostly in heavily doped or implanted samples, r²SCAN's mean miss was 2.55 eV (89%), with every sign right. Most of that miss is from two shifts in SiO₂ between forms of opposite charge, which it made about 2.5 times too large.", "known_error": "In our tests in r²SCAN, a cell about twice as large moved 35 shifts at 16 charged defects by a mean 0.02 eV (1.5% of their mean size) and at most 0.08, and 12 shifts at 6 neutral ones by a mean 0.04 eV (6%) and at most 0.15, at a deep defect in silicon. A cutoff of 600 eV with harder PAW files for the light elements moved 20 shifts by a mean 0.01 eV (0.7%). Like atoms' core levels in the perfect cells differ by up to 0.04 eV, and mostly by under 0.01, so a shift of under 0.1 eV means little. Searching 61 defects again, with three times the random moves, found a lower state at 7 of their 183 stable charges (4%).", "notes": ["In our tests on a few gas molecules, the frozen core of this PAW file for Si made Si 2p shifts about 10% larger than all-electron ΔSCF's in PySCF with bonds to F or Cl, and about 20% with bonds to O.", "In our tests on a few gas molecules, this PAW file for Hf, with its frozen core, made Hf 4f shifts from the HfO₂ molecule's line about 0.3 eV (19%) larger than all-electron ΔSCF's in PySCF."], "lines": [{"line": "Si 2p", "atom": "Si1", "which": "the defect's own Si", "neighbours_in_r²SCAN": "4 O at 1.62 to 1.71 Å and 1 Zr at 2.93 Å", "Bader_charge_in_r²SCAN_e": 3.17, "against": "the line of Si_Hf(0) in the same crystal", "shift_eV": {"r²SCAN": 0.06, "HSE06": 0.06, "PBEsol": 0.06}, "agreement_between_methods": "The three methods agree that it's within 0.1 eV of zero. They span 0.00 eV.", "parts_in_r²SCAN_eV": {"initial_state": 0.05, "screening": 0.01}, "alignment_and_images_included_in_r²SCAN_eV": 0.12, "reference_sites_in_r²SCAN": [{"neighbours": "4 O at 1.62 to 1.71 Å and 1 Zr at 2.93 Å", "Bader_charge_e": 3.17}]}, {"line": "F 1s", "atom": "F2", "which": "the defect's own F", "neighbours_in_r²SCAN": "1 Hf at 2.07 Å, 1 Zr at 2.19 Å and 1 O at 2.63 Å", "Bader_charge_in_r²SCAN_e": -0.78, "against": "the line of F_O(+1) in the same crystal", "shift_eV": {"r²SCAN": -0.86, "HSE06": -0.87, "PBEsol": -0.82}, "agreement_between_methods": "The three methods agree on the sign. They span 0.05 eV, or 6% of their mean size.", "parts_in_r²SCAN_eV": {"initial_state": -0.86, "screening": 0.0}, "alignment_and_images_included_in_r²SCAN_eV": -0.07, "reference_sites_in_r²SCAN": [{"neighbours": "2 Hf at 2.14 to 2.28 Å, 1 Zr at 2.32 Å and 5 O at 2.49 to 2.73 Å", "Bader_charge_e": -0.81}]}, {"line": "Hf 4f", "atom": "Hf7", "which": "the Hf whose bonds the defect changes most, or one of several such, which is on or near a site of its own, 2.1 Å from the nearest part of the defect", "neighbours_in_r²SCAN": "1 F at 2.07 Å and 6 O at 2.10 to 2.22 Å", "Bader_charge_in_r²SCAN_e": 2.68, "against": "the line of Hf in the perfect crystal", "shift_eV": {"r²SCAN": 0.38, "HSE06": 0.39, "PBEsol": 0.36}, "agreement_between_methods": "The three methods agree on the sign. They span 0.03 eV, or 8% of their mean size.", "parts_in_r²SCAN_eV": {"initial_state": 0.32, "screening": 0.06}, "alignment_and_images_included_in_r²SCAN_eV": 0.06, "reference_sites_in_r²SCAN": [{"neighbours": "7 O at 2.04 to 2.25 Å", "Bader_charge_e": 2.66}]}], "structure_in_r²SCAN": {"shape": "One Si lies between the sites, with 4 O at 1.62 to 1.71 Å and 1 Zr at 2.93 Å. One F lies on a 3-fold site of O, with 1 Hf at 2.07 Å, 1 Zr at 2.19 Å and 1 O at 2.63 Å. A 7-fold site of Hf is empty, 1.30 Å from the Si and 2.28 Å from the F. Those two atoms are 3.11 Å apart. The site of O that holds F is of kind 3 of 4, which has 2 Hf at 2.04 to 2.13 Å and 1 Zr at 2.17 Å in the perfect crystal.", "largest_force_eV_per_Å": 0.03, "triplet_above_the_closed_shell_at_this_structure_and_k_point_eV": 4.57, "nearest_and_most_shifted_atoms": {"columns": "atom, x, y and z (Å from the defect's middle), Bader charge (e), and initial-state shift (eV; F 1s, Hf 4f, O 1s, Si 2p and Zr 3d) from its own site in the perfect crystal, or for one of the defect's own atoms from its reference", "rows": ["Si1 -1.147 -0.077 0.788 +3.17 +0.05", "F2 1.488 -0.508 -0.801 -0.78 -0.86", "O3 -1.224 -0.919 -0.591 -1.52 +0.79", "O4 0.124 -0.460 1.732 -1.51 +0.95", "O5 -1.698 1.423 1.164 -1.51 +0.91", "O6 -2.322 -0.952 1.665 -1.51 +1.23", "Hf7 2.338 -2.195 0.044 +2.68 +0.32", "Zr8 1.966 0.677 -2.583 +2.69 +0.11", "O9 0.882 2.053 -1.348 -1.29 -0.51", "O10 0.964 2.037 1.377 -1.28 -0.36", "O11 -2.082 1.752 -1.360 -1.27 -0.39", "O12 4.034 -1.138 -0.678 -1.32 +0.08", "O13 0.707 -3.052 -1.193 -1.34 +0.25", "O14 0.214 -0.394 -3.269 -1.31 +0.12", "O15 3.396 1.505 -1.251 -1.34 +0.02", "O16 2.836 -1.095 -3.262 -1.32 +0.00", "Zr17 -0.615 -2.254 2.682 +2.66 +0.41"]}, "references": {"F_O(+1)": "One F lies on a 3-fold site of O, with 2 Hf at 2.14 to 2.28 Å, 1 Zr at 2.32 Å and 5 O at 2.49 to 2.73 Å. The site of O that holds F is of kind 3 of 4, which has 2 Hf at 2.04 to 2.13 Å and 1 Zr at 2.17 Å in the perfect crystal.", "Si_Hf(0)": "One Si lies between the sites, with 4 O at 1.62 to 1.71 Å and 1 Zr at 2.93 Å. A 7-fold site of Hf is empty, 1.30 Å from the Si."}, "primitive_cell_Å": ["0.0000 5.0511 0.0000", "-0.0077 0.0000 5.0781", "5.2654 0.0000 -0.0080"], "supercell_matrix": [[-2, 1, -1], [1, -2, -1], [-1, -2, 1]], "nearest_image_Å": 12.5}, "run_times": ["r²SCAN relaxation in VASP, with core levels and a triplet's single point, 3 runs (144 atoms): 876 to 1,285 s each on 16 vCPUs (AMD EPYC).", "r²SCAN relaxation of the perfect cell in VASP, with core levels (144 atoms): 748 s on 16 vCPUs (AMD EPYC).", "r²SCAN single point in VASP, and its Bader charges in critic2, 4 runs (144 atoms): 155 to 243 s each on 16 vCPUs (AMD EPYC, Intel Xeon).", "r²SCAN single points without a core hole and with each, in VASP, from a semilocal warm-up, 5 runs (144 atoms): 381 to 1,071 s each on 16 vCPUs (AMD EPYC, Intel Xeon).", "HSE06 single point without a core hole, in VASP, from a semilocal warm-up, 4 runs (144 atoms): 1,034 to 1,409 s each on 16 vCPUs (AMD EPYC, Intel Xeon).", "HSE06 single point with a core hole, in VASP, from a semilocal warm-up, 10 runs (144 atoms): 953 to 1,686 s each on 16 vCPUs (AMD EPYC, Intel Xeon).", "PBEsol single points without a core hole and with each, in VASP, from a semilocal warm-up, 5 runs (144 atoms): 162 to 459 s each on 16 vCPUs (AMD EPYC, Intel Xeon).", "PBEsol single point without a core hole, in VASP, from a semilocal warm-up (144 atoms): 122 s on 16 vCPUs (AMD EPYC)."]}